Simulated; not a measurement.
{"series": "the step H in the O vacancy → the vacancy + H on a nearby anion, in a cell of charge +1, at the O vacancy of amorphous InGaZnO₄ in a stack of amorphous SiO₂ on amorphous InGaZnO₄ (model 2), by its depth at interface 2, amorphous InGaZnO₄ over amorphous SiO₂", "what_changes": "its depth, and with it the local bonds and strain, which differ from site to site", "about": "These values are gathered from the members' own records, and the series may have further members that aren't given here. A pair of members is compared in the methods that have both. The methods disagree on it if two put it in opposite orders, each by more than any stated margin, and it's otherwise too close to tell if one is within that margin. Signs are counted likewise. A percentage is null where the mean size is within the margin. Agreement between methods doesn't show that they're right.", "quantities": [{"quantity": "the barrier from the start, in eV", "methods_and_checks": ["Plane-wave PAW DFT, with waves that fade out about a cutoff of 510 eV and end at 561, the one k-point (¼, ¼, ¼) and 0.01 eV of Gaussian smearing. A learned potential proposed each route, and r²SCAN and HSE06 each relaxed its ends and its elastic band, unless a member's note says otherwise. The other hybrids are single points on HSE06's path, and the other functionals on r²SCAN's. Each member has its own lowest route, so the partner atoms can differ, as well as what the series changes. A route has a start and an end. Each is this route's own local minimum, with the reactants or the products side by side, and their lowest form can lie well under it. Against 10 measured activation energies of H₂'s reaction with dangling bonds and of the H's loss, with zero-point terms, HSE06 was 0.35 eV off on average (16% of their size). That missed our marks, but beat predicting no change between like cases. The others' mean misses were: HISS 0.36 eV (17%), r²SCAN 0.39 eV (18%). At the Si and Ge of a channel, its barriers counted from H₂ in the gas were on average 0.33 eV too low (21%), and its energies to free an H atom 0.48 eV too high (18%). Some of the measured barriers count from H₂ dissolved in the oxide, which could move that first error by 0.1 eV (6%) either way. Those are all in Si, SiGe, SiC or SiO₂, and no other material's, passivant's or step's energy was checked."], "members": [{"member": "at a depth of 1.3 Å (O227, which was bonded to two In and one Zn)", "note": "In r²SCAN another route's end, with the products placed otherwise, lies 0.20 eV under this one's, so the barrier from there is that much higher. The two paths differ in whether Zn45–O63 changes, so some of the functionals' spread may come from that.", "HSE06": 0.98, "HISS": 1.15, "r²SCAN": 1.11}, {"member": "at a depth of 2.1 Å (O68, which was bonded to two In, one Ga and one Zn)", "note": "In HSE06 and r²SCAN the program warned that an end may lie above its minimum, which would make the barrier from it too low. In HSE06 and r²SCAN an atom over 5 Å away moves by over 0.4 Å between the ends, so the energies may include a change in the stack itself. In HSE06 the path dips at least 0.11 eV under its start on that side of the top, so the barrier from that dip is higher. In r²SCAN another route's start, with the reactants placed otherwise, lies 0.19 eV under this one's, so the barrier from there is that much higher. The two paths differ in whether Ga9–O103, In22–O92, In35–O227, In39–O101, Zn42–O137, Zn50–O135, Zn54–O209, Ga2–O133, In31–In39, In35–O69, Zn42–O101 and Zn47–O103 change, so some of the functionals' spread may come from that. HSE06's end relaxed to another structure than r²SCAN's, with an atom over 0.7 Å away, so their reaction energies and the barriers from there can't be compared.", "HSE06": 0.95, "HISS": 1.11, "r²SCAN": 1.02}, {"member": "at a depth of 3.4 Å (O70, which was bonded to one Ga, one In and one Zn)", "note": "In HSE06 and r²SCAN the program warned that an end may lie above its minimum, which would make the barrier from it too low.", "HSE06": 1.38, "HISS": 1.64, "r²SCAN": 1.28}, {"member": "at a depth of 6.4 Å (O65, which was bonded to two Ga, one In and one Zn)", "note": "The two paths differ in whether In38–O96 changes, so some of the functionals' spread may come from that.", "HSE06": 1.89, "HISS": 2.18, "r²SCAN": 1.83}], "agreement": {"margin": 0.05, "all methods": {"on_each_member's_sign": {"agree": 4, "disagree": 0}, "on_each_pair's_order": {"agree": 5, "disagree": 0, "too_close_to_tell": 1}}, "HISS against HSE06": {"on_each_member's_sign": {"agree": 4, "disagree": 0}, "on_each_pair's_order": {"agree": 5, "disagree": 0, "too_close_to_tell": 1}, "mean_difference": 0.22, "mean_absolute_difference_as_percent_of_the_mean_size": 16.9, "mean_absolute_difference_in_changes_between_members_as_percent_of_their_mean_size": 14.9}, "r²SCAN against HSE06": {"on_each_member's_sign": {"agree": 4, "disagree": 0}, "on_each_pair's_order": {"agree": 5, "disagree": 0, "too_close_to_tell": 1}, "mean_difference": 0.01, "mean_absolute_difference_as_percent_of_the_mean_size": 6.9, "mean_absolute_difference_in_changes_between_members_as_percent_of_their_mean_size": 25.5}}}, {"quantity": "the reverse barrier, in eV", "methods_and_checks": ["Plane-wave PAW DFT, with waves that fade out about a cutoff of 510 eV and end at 561, the one k-point (¼, ¼, ¼) and 0.01 eV of Gaussian smearing. A learned potential proposed each route, and r²SCAN and HSE06 each relaxed its ends and its elastic band, unless a member's note says otherwise. The other hybrids are single points on HSE06's path, and the other functionals on r²SCAN's. Each member has its own lowest route, so the partner atoms can differ, as well as what the series changes. A route has a start and an end. Each is this route's own local minimum, with the reactants or the products side by side, and their lowest form can lie well under it. Against 10 measured activation energies of H₂'s reaction with dangling bonds and of the H's loss, with zero-point terms, HSE06 was 0.35 eV off on average (16% of their size). That missed our marks, but beat predicting no change between like cases. The others' mean misses were: HISS 0.36 eV (17%), r²SCAN 0.39 eV (18%). At the Si and Ge of a channel, its barriers counted from H₂ in the gas were on average 0.33 eV too low (21%), and its energies to free an H atom 0.48 eV too high (18%). Some of the measured barriers count from H₂ dissolved in the oxide, which could move that first error by 0.1 eV (6%) either way. Those are all in Si, SiGe, SiC or SiO₂, and no other material's, passivant's or step's energy was checked."], "members": [{"member": "at a depth of 1.3 Å (O227, which was bonded to two In and one Zn)", "note": "In r²SCAN another route's end, with the products placed otherwise, lies 0.20 eV under this one's, so the barrier from there is that much higher. The two paths differ in whether Zn45–O63 changes, so some of the functionals' spread may come from that.", "HSE06": 0.5, "HISS": 0.54, "r²SCAN": 0.61}, {"member": "at a depth of 2.1 Å (O68, which was bonded to two In, one Ga and one Zn)", "note": "The two functionals' paths differ, so only the values on HSE06's are given here. In HSE06 and r²SCAN the program warned that an end may lie above its minimum, which would make the barrier from it too low. In HSE06 and r²SCAN an atom over 5 Å away moves by over 0.4 Å between the ends, so the energies may include a change in the stack itself. In HSE06 the path dips at least 0.11 eV under its start on that side of the top, so the barrier from that dip is higher. In r²SCAN another route's start, with the reactants placed otherwise, lies 0.19 eV under this one's, so the barrier from there is that much higher. The two paths differ in whether Ga9–O103, In22–O92, In35–O227, In39–O101, Zn42–O137, Zn50–O135, Zn54–O209, Ga2–O133, In31–In39, In35–O69, Zn42–O101 and Zn47–O103 change, so some of the functionals' spread may come from that. HSE06's end relaxed to another structure than r²SCAN's, with an atom over 0.7 Å away, so their reaction energies and the barriers from there can't be compared.", "HSE06": 1.66, "HISS": 1.79}, {"member": "at a depth of 3.4 Å (O70, which was bonded to one Ga, one In and one Zn)", "note": "In HSE06 and r²SCAN the program warned that an end may lie above its minimum, which would make the barrier from it too low.", "HSE06": 1.35, "HISS": 1.49, "r²SCAN": 1.13}, {"member": "at a depth of 6.4 Å (O65, which was bonded to two Ga, one In and one Zn)", "note": "The two paths differ in whether In38–O96 changes, so some of the functionals' spread may come from that.", "HSE06": 1.48, "HISS": 1.57, "r²SCAN": 1.31}], "agreement": {"margin": 0.05, "all methods": {"on_each_member's_sign": {"agree": 4, "disagree": 0}, "on_each_pair's_order": {"agree": 6, "disagree": 0}}, "HISS against HSE06": {"on_each_member's_sign": {"agree": 4, "disagree": 0}, "on_each_pair's_order": {"agree": 6, "disagree": 0}, "mean_difference": 0.1, "mean_absolute_difference_as_percent_of_the_mean_size": 8.0, "mean_absolute_difference_in_changes_between_members_as_percent_of_their_mean_size": 9.4}, "r²SCAN against HSE06": {"on_each_member's_sign": {"agree": 3, "disagree": 0}, "on_each_pair's_order": {"agree": 3, "disagree": 0}, "mean_difference": -0.0933, "mean_absolute_difference_as_percent_of_the_mean_size": 15.0, "mean_absolute_difference_in_changes_between_members_as_percent_of_their_mean_size": 33.7}}}, {"quantity": "the reaction energy, in eV", "methods_and_checks": ["Plane-wave PAW DFT, with waves that fade out about a cutoff of 510 eV and end at 561, the one k-point (¼, ¼, ¼) and 0.01 eV of Gaussian smearing. A learned potential proposed each route, and r²SCAN and HSE06 each relaxed its ends and its elastic band, unless a member's note says otherwise. The other hybrids are single points on HSE06's path, and the other functionals on r²SCAN's. Each member has its own lowest route, so the partner atoms can differ, as well as what the series changes. A route has a start and an end. Each is this route's own local minimum, with the reactants or the products side by side, and their lowest form can lie well under it. Against 10 measured activation energies of H₂'s reaction with dangling bonds and of the H's loss, with zero-point terms, HSE06 was 0.35 eV off on average (16% of their size). That missed our marks, but beat predicting no change between like cases. The others' mean misses were: HISS 0.36 eV (17%), r²SCAN 0.39 eV (18%). At the Si and Ge of a channel, its barriers counted from H₂ in the gas were on average 0.33 eV too low (21%), and its energies to free an H atom 0.48 eV too high (18%). Some of the measured barriers count from H₂ dissolved in the oxide, which could move that first error by 0.1 eV (6%) either way. Those are all in Si, SiGe, SiC or SiO₂, and no other material's, passivant's or step's energy was checked."], "members": [{"member": "at a depth of 1.3 Å (O227, which was bonded to two In and one Zn)", "note": "In r²SCAN another route's end, with the products placed otherwise, lies 0.20 eV under this one's, so the barrier from there is that much higher. The two paths differ in whether Zn45–O63 changes, so some of the functionals' spread may come from that.", "HSE06": 0.48, "HISS": 0.61, "r²SCAN": 0.5}, {"member": "at a depth of 2.1 Å (O68, which was bonded to two In, one Ga and one Zn)", "note": "The two functionals' paths differ, so only the values on HSE06's are given here. In HSE06 and r²SCAN the program warned that an end may lie above its minimum, which would make the barrier from it too low. In HSE06 and r²SCAN an atom over 5 Å away moves by over 0.4 Å between the ends, so the energies may include a change in the stack itself. In HSE06 the path dips at least 0.11 eV under its start on that side of the top, so the barrier from that dip is higher. In r²SCAN another route's start, with the reactants placed otherwise, lies 0.19 eV under this one's, so the barrier from there is that much higher. The two paths differ in whether Ga9–O103, In22–O92, In35–O227, In39–O101, Zn42–O137, Zn50–O135, Zn54–O209, Ga2–O133, In31–In39, In35–O69, Zn42–O101 and Zn47–O103 change, so some of the functionals' spread may come from that. HSE06's end relaxed to another structure than r²SCAN's, with an atom over 0.7 Å away, so their reaction energies and the barriers from there can't be compared.", "HSE06": -0.71, "HISS": -0.68}, {"member": "at a depth of 3.4 Å (O70, which was bonded to one Ga, one In and one Zn)", "note": "In HSE06 and r²SCAN the program warned that an end may lie above its minimum, which would make the barrier from it too low.", "HSE06": 0.03, "HISS": 0.15, "r²SCAN": 0.16}, {"member": "at a depth of 6.4 Å (O65, which was bonded to two Ga, one In and one Zn)", "note": "The two paths differ in whether In38–O96 changes, so some of the functionals' spread may come from that.", "HSE06": 0.42, "HISS": 0.61, "r²SCAN": 0.52}], "agreement": {"margin": 0.05, "all methods": {"on_each_member's_sign": {"agree": 3, "disagree": 0, "too_close_to_tell": 1}, "on_each_pair's_order": {"agree": 5, "disagree": 0, "too_close_to_tell": 1}}, "HISS against HSE06": {"on_each_member's_sign": {"agree": 3, "disagree": 0, "too_close_to_tell": 1}, "on_each_pair's_order": {"agree": 5, "disagree": 0, "too_close_to_tell": 1}, "mean_difference": 0.117, "mean_absolute_difference_as_percent_of_the_mean_size": 28.7, "mean_absolute_difference_in_changes_between_members_as_percent_of_their_mean_size": 12.4}, "r²SCAN against HSE06": {"on_each_member's_sign": {"agree": 2, "disagree": 0, "too_close_to_tell": 1}, "on_each_pair's_order": {"agree": 2, "disagree": 0, "too_close_to_tell": 1}, "mean_difference": 0.0833, "mean_absolute_difference_as_percent_of_the_mean_size": 26.9, "mean_absolute_difference_in_changes_between_members_as_percent_of_their_mean_size": 24.4}}}]}